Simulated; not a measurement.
{"formula": "LuScO3", "space_group": "Pnma", "property": "thermal expansion", "method": {"name": "harmonic phonons by finite displacements in r²SCAN", "program": "Our DFT code for the forces and phonopy 4.13 for the interpolation, with our own scripts for the force constants and sums", "known_error": "In our tests of r²SCAN, 11 of 136 crystals with a measured structure had an imaginary mode, and in 7 crystals whose lowest mode was at 20i to 73i cm⁻¹, VASP's lay within 9 cm⁻¹ of it."}, "notes": ["Wavevectors q are in the reciprocal axes of the conventional cell.", "The remaining notes are on the crystal's structure and ground state.", "The gap in r²SCAN is typically 20 to 30% too narrow, by our tests."], "values": {"mean_linear_expansion_at_300_K_1e-6_per_K": null}, "structure": {"cell": {"a": 5.647, "b": 7.896, "c": 5.338}, "sites": [["Lu", "4c", 0.0639, 0.25, 0.4772], ["Sc", "4a", 0, 0, 0], ["O", "4c", 0.4362, 0.25, 0.6392], ["O", "8d", 0.1922, 0.5729, 0.6887]], "relaxed_in": "r²SCAN", "starting_structure": "a calculated one from the Materials Project"}, "ground_state": {"method": "r²SCAN", "program": "our DFT code", "energy_above_hull_meV_per_atom": 43, "magnetic_order": "none"}, "notes_on_the_results": {"notes": ["No expansion was calculated, since the quasi-harmonic approximation needs every phonon to be real.", "There are imaginary modes at 1 of the 8 wavevectors that were calculated. The lowest calculated mode is 19i cm⁻¹ at q = (1/2, 0, 1/2). It has 73% of its kinetic energy on Lu and 21% on O, and moves the atoms mostly along b. O moves furthest. So the crystal would probably distort at 0 K, unless zero-point motion prevents it. Heat can make such a structure stable, which harmonic phonons can't show."]}, "run_times": {"this_property": ["Our DFT code, r²SCAN single point, 21 runs (20 atoms, 64 k-points): 26 to 46 s each on 4 vCPUs (AMD EPYC), summing to 12 min.", "Our DFT code, r²SCAN single point, 60 runs (40 atoms, 32 k-points): 21 to 56 s each on 16 vCPUs, summing to 29 min.", "Our DFT code, r²SCAN DFPT permittivity and Born charges with their ground state (20 atoms, 36 k-points, further k-points of its own for the field's response): 14 s on 16 vCPUs (AMD EPYC).", "phonopy, phonon spectrum and thermal properties from given force constants (20 atoms): 6 s on 4 vCPUs (AMD EPYC).", "phonopy, phonon density of states from given force constants (20 atoms): 2 s on 4 vCPUs (AMD EPYC).", "Together these used 8.7 vCPU-hours."]}}